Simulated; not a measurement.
{"material": "amorphous Zr₀.₈La₀.₂O₁.₉ on 4H-SiC", "family": "amorphous insulators on GaN and silicon carbide", "design": {"channel": "4H-SiC", "host": "Zr", "guest": "La", "share": 0.2, "nitrogen": 0}, "what": "one periodic stack of amorphous Zr₀.₈La₀.₂O₁.₉ and 4H-SiC(0001), with two interfaces", "formula": "La6Zr24C120H24O69Si120", "method": "Quenched from the melt with the learned potential PET-MAD, and partly relaxed in r²SCAN with the channel's inner planes held. The barriers use this stack's line-up, HSE06 edges for the channel, and dielectric-dependent PBE0 edges for the vibrating glass. The channel is two mirrored halves, whose backs are capped with hydrogen and face each other across a gap.", "check_against_measurements": {"summary": "Barriers for holes were compared with 18 photoemission values from three groups, mostly of simple oxides on GaN. A change of insulator within one group's values was 0.63 eV off, against 1.03 eV for predicting no change, but among the metal oxides alone it was hardly better than predicting no change. Barriers for electrons failed the same check (1.6 eV off, no better than no change), and oxynitrides, the interface's own dipole and the other properties are unchecked.", "properties": {"barrier for holes": {"bar": "missed, with an error in a change of 0.63 eV, where 0.5 was allowed and predicting no change gives 1.03", "least_change_taken_as_resolved": "0.65 eV"}}, "failed": {"barrier for electrons": "an error in a change of 1.63 eV, against a bar of 0.50 and 1.60 for predicting no change"}}, "known_limit": "Against 12 measured cases on GaN and SiC, ten of this method's conduction edges were within about 0.8 eV, as often high as low. MgO's was about 3 eV too low, and that of an oxide of Al and Ti 1.5 eV too high. So a change in the barrier for electrons between insulators was no better than predicting none.", "caveats": ["By our own rule, a cell is partly crystallised if its cations' strongest Bragg peak is over half a perfect crystal's. Glassy ones have 0.15 to 0.4 of it, and some lie between.", "The hybrid's gaps of these glasses can miss those of real films by about 2 eV either way. Silica's is 9.9 eV against a measured 8.9 (Afanas'ev and Stesmans, 2000), and MgO's barriers on GaN are 2.3 eV for holes and 0.1 for electrons, against a measured 1.2 and 2.8 (Supardan and colleagues, 2019)."], "quench_ps": 14.4, "partly_crystallised": false, "strongest_bragg_peak_of_the_cations": 0.366, "barriers_ev": {"electrons": 0.39, "holes": 2.181}, "r2scan_gap_at_one_k_point_ev": 2.76, "largest_force_left_ev_angstrom": 0.118, "structure_from_learned_potential": {"lattice_angstrom": [[9.228, 5.328, 0.0], [-9.228, 5.328, 0.0], [0.0, 0.0, 43.679]], "sites_fractional": [["Si", 0.9972, 0.5036, 0.6273], ["Si", 0.1669, 0.8397, 0.6278], ["Si", 0.9974, 0.0045, 0.6268], ["Si", 0.1672, 0.3359, 0.6239], ["Si", 0.3304, 0.6663, 0.6275], ["Si", 0.3346, 0.1679, 0.6261], ["Si", 0.5012, 0.5042, 0.6261], ["Si", 0.6644, 0.8379, 0.6288], ["Si", 0.4987, 0.9988, 0.6298], ["Si", 0.6632, 0.3339, 0.6291], ["Si", 0.838, 0.6779, 0.6284], ["Si", 0.8367, 0.1734, 0.6279], ["C", 0.1651, 0.6701, 0.6139], ["C", 0.3359, 0.0018, 0.6133], ["C", 0.1663, 0.1674, 0.6123], ["C", 0.3339, 0.5033, 0.6119], ["C", 0.4981, 0.834, 0.6138], ["C", 0.5003, 0.3359, 0.6126], ["C", 0.6685, 0.6733, 0.614], ["C", 0.8307, 0.0036, 0.6135], ["C", 0.6662, 0.1676, 0.6148], ["C", 0.8304, 0.5039, 0.6143], ["C", 0.0018, 0.8401, 0.6125], ["C", 0.9998, 0.3378, 0.6123], ["Si", 0.1663, 0.6674, 0.5701], ["Si", 0.3342, 0.0001, 0.57], ["Si", 0.1665, 0.1661, 0.5692], ["Si", 0.3337, 0.501, 0.5691], ["Si", 0.4998, 0.8337, 0.5702], ["Si", 0.5005, 0.3337, 0.5696], ["Si", 0.6673, 0.6682, 0.5702], ["Si", 0.8323, 0.0003, 0.57], ["Si", 0.6662, 0.1665, 0.5707], ["Si", 0.8324, 0.5006, 0.5705], ["Si", 0.0003, 0.8344, 0.5697], ["Si", 0.9993, 0.334, 0.5693], ["C", 0.1667, 0.5, 0.5555], ["C", 0.3333, 0.8333, 0.5555], ["C", 0.1667, 1.0, 0.5555], ["C", 0.3333, 0.3333, 0.5555], ["C", 0.5, 0.6667, 0.5555], ["C", 0.5, 0.1667, 0.5555], ["C", 0.6667, 0.5, 0.5555], ["C", 0.8333, 0.8333, 0.5555], ["C", 0.6667, 1.0, 0.5555], ["C", 0.8333, 0.3333, 0.5555], ["C", 0.0, 0.6667, 0.5555], ["C", 0.0, 0.1667, 0.5555], ["Si", 0.1667, 0.5, 0.5121], ["Si", 0.3333, 0.8333, 0.5121], ["Si", 0.1667, 1.0, 0.5121], ["Si", 0.3333, 0.3333, 0.5121], ["Si", 0.5, 0.6667, 0.5121], ["Si", 0.5, 0.1667, 0.5121], ["Si", 0.6667, 0.5, 0.5121], ["Si", 0.8333, 0.8333, 0.5121], ["Si", 0.6667, 1.0, 0.5121], ["Si", 0.8333, 0.3333, 0.5121], ["Si", 0.0, 0.6667, 0.5121], ["Si", 0.0, 0.1667, 0.5121], ["C", 0.1667, 0.6667, 0.4977], ["C", 0.3333, 0.0, 0.4977], ["C", 0.1667, 0.1667, 0.4977], ["C", 0.3333, 0.5, 0.4977], ["C", 0.5, 0.8333, 0.4977], ["C", 0.5, 0.3333, 0.4977], ["C", 0.6667, 0.6667, 0.4977], ["C", 0.8333, 0.0, 0.4977], ["C", 0.6667, 0.1667, 0.4977], ["C", 0.8333, 0.5, 0.4977], ["C", 0.0, 0.8333, 0.4977], ["C", 0.0, 0.3333, 0.4977], ["Si", 0.1667, 0.6667, 0.4544], ["Si", 0.3333, 0.0, 0.4544], ["Si", 0.1667, 0.1667, 0.4544], ["Si", 0.3333, 0.5, 0.4544], ["Si", 0.5, 0.8333, 0.4544], ["Si", 0.5, 0.3333, 0.4544], ["Si", 0.6667, 0.6667, 0.4544], ["Si", 0.8333, 0.0, 0.4544], ["Si", 0.6667, 0.1667, 0.4544], ["Si", 0.8333, 0.5, 0.4544], ["Si", 0.0, 0.8333, 0.4544], ["Si", 0.0, 0.3333, 0.4544], ["C", 1.0, 0.5, 0.4402], ["C", 0.1667, 0.8333, 0.4402], ["C", 0.0, 0.0, 0.4402], ["C", 0.1667, 0.3333, 0.4402], ["C", 0.3333, 0.6667, 0.4402], ["C", 0.3333, 0.1667, 0.4402], ["C", 0.5, 0.5, 0.4402], ["C", 0.6667, 0.8333, 0.4402], ["C", 0.5, 1.0, 0.4402], ["C", 0.6667, 0.3333, 0.4402], ["C", 0.8333, 0.6667, 0.4402], ["C", 0.8333, 0.1667, 0.4402], ["Si", 1.0, 0.5, 0.3968], ["Si", 0.1667, 0.8333, 0.3968], ["Si", 0.0, 0.0, 0.3968], ["Si", 0.1667, 0.3333, 0.3968], ["Si", 0.3333, 0.6667, 0.3968], ["Si", 0.3333, 0.1667, 0.3968], ["Si", 0.5, 0.5, 0.3968], ["Si", 0.6667, 0.8333, 0.3968], ["Si", 0.5, 1.0, 0.3968], ["Si", 0.6667, 0.3333, 0.3968], ["Si", 0.8333, 0.6667, 0.3968], ["Si", 0.8333, 0.1667, 0.3968], ["C", 0.1667, 0.6667, 0.3824], ["C", 0.3333, 0.0, 0.3824], ["C", 0.1667, 0.1667, 0.3824], ["C", 0.3333, 0.5, 0.3824], ["C", 0.5, 0.8333, 0.3824], ["C", 0.5, 0.3333, 0.3824], ["C", 0.6667, 0.6667, 0.3824], ["C", 0.8333, 0.0, 0.3824], ["C", 0.6667, 0.1667, 0.3824], ["C", 0.8333, 0.5, 0.3824], ["C", 0.0, 0.8333, 0.3824], ["C", 0.0, 0.3333, 0.3824], ["H", 0.1667, 0.6667, 0.3579], ["H", 0.3333, 0.0, 0.3579], ["H", 0.1667, 0.1667, 0.3579], ["H", 0.3333, 0.5, 0.3579], ["H", 0.5, 0.8333, 0.3579], ["H", 0.5, 0.3333, 0.3579], ["H", 0.6667, 0.6667, 0.3579], ["H", 0.8333, 0.0, 0.3579], ["H", 0.6667, 0.1667, 0.3579], ["H", 0.8333, 0.5, 0.3579], ["H", 0.0, 0.8333, 0.3579], ["H", 0.0, 0.3333, 0.3579], ["Si", 0.0014, 0.5063, 0.9999], ["Si", 0.1693, 0.8349, 0.0005], ["Si", 0.0032, 0.0024, 0.9995], ["Si", 0.1684, 0.3389, 0.9988], ["Si", 0.3328, 0.668, 0.0019], ["Si", 0.3337, 0.1686, 0.9996], ["Si", 0.5019, 0.5048, 0.9993], ["Si", 0.6674, 0.8383, 0.9979], ["Si", 0.5051, 0.0039, 0.9998], ["Si", 0.6711, 0.3387, 0.9997], ["Si", 0.8347, 0.672, 0.0019], ["Si", 0.838, 0.1713, 0.9989], ["C", 0.167, 0.6695, 0.0153], ["C", 0.3361, 0.0033, 0.0138], ["C", 0.1687, 0.1711, 0.0135], ["C", 0.3353, 0.5018, 0.0144], ["C", 0.5017, 0.8361, 0.0144], ["C", 0.5012, 0.3359, 0.0133], ["C", 0.6664, 0.6713, 0.0139], ["C", 0.8353, 0.0024, 0.0132], ["C", 0.6705, 0.171, 0.0136], ["C", 0.8347, 0.5036, 0.0147], ["C", 0.0041, 0.8372, 0.0149], ["C", 0.0021, 0.3384, 0.0137], ["Si", 0.1663, 0.667, 0.0581], ["Si", 0.3338, 0.0006, 0.0575], ["Si", 0.167, 0.1677, 0.0572], ["Si", 0.3337, 0.4999, 0.0576], ["Si", 0.5008, 0.834, 0.0576], ["Si", 0.5, 0.3337, 0.0572], ["Si", 0.666, 0.6677, 0.0574], ["Si", 0.8334, 0.0001, 0.057], ["Si", 0.6675, 0.1674, 0.0573], ["Si", 0.8336, 0.5002, 0.0578], ["Si", 0.0009, 0.8342, 0.0579], ["Si", 0.0003, 0.3341, 0.0572], ["C", 0.1667, 0.5, 0.0719], ["C", 0.3333, 0.8333, 0.0719], ["C", 0.1667, 1.0, 0.0719], ["C", 0.3333, 0.3333, 0.0719], ["C", 0.5, 0.6667, 0.0719], ["C", 0.5, 0.1667, 0.0719], ["C", 0.6667, 0.5, 0.0719], ["C", 0.8333, 0.8333, 0.0719], ["C", 0.6667, 1.0, 0.0719], ["C", 0.8333, 0.3333, 0.0719], ["C", 0.0, 0.6667, 0.0719], ["C", 0.0, 0.1667, 0.0719], ["Si", 0.1667, 0.5, 0.1153], ["Si", 0.3333, 0.8333, 0.1153], ["Si", 0.1667, 1.0, 0.1153], ["Si", 0.3333, 0.3333, 0.1153], ["Si", 0.5, 0.6667, 0.1153], ["Si", 0.5, 0.1667, 0.1153], ["Si", 0.6667, 0.5, 0.1153], ["Si", 0.8333, 0.8333, 0.1153], ["Si", 0.6667, 1.0, 0.1153], ["Si", 0.8333, 0.3333, 0.1153], ["Si", 0.0, 0.6667, 0.1153], ["Si", 0.0, 0.1667, 0.1153], ["C", 0.1667, 0.6667, 0.1297], ["C", 0.3333, 0.0, 0.1297], ["C", 0.1667, 0.1667, 0.1297], ["C", 0.3333, 0.5, 0.1297], ["C", 0.5, 0.8333, 0.1297], ["C", 0.5, 0.3333, 0.1297], ["C", 0.6667, 0.6667, 0.1297], ["C", 0.8333, 0.0, 0.1297], ["C", 0.6667, 0.1667, 0.1297], ["C", 0.8333, 0.5, 0.1297], ["C", 0.0, 0.8333, 0.1297], ["C", 0.0, 0.3333, 0.1297], ["Si", 0.1667, 0.6667, 0.1729], ["Si", 0.3333, 0.0, 0.1729], ["Si", 0.1667, 0.1667, 0.1729], ["Si", 0.3333, 0.5, 0.1729], ["Si", 0.5, 0.8333, 0.1729], ["Si", 0.5, 0.3333, 0.1729], ["Si", 0.6667, 0.6667, 0.1729], ["Si", 0.8333, 0.0, 0.1729], ["Si", 0.6667, 0.1667, 0.1729], ["Si", 0.8333, 0.5, 0.1729], ["Si", 0.0, 0.8333, 0.1729], ["Si", 0.0, 0.3333, 0.1729], ["C", 1.0, 0.5, 0.1872], ["C", 0.1667, 0.8333, 0.1872], ["C", 0.0, 0.0, 0.1872], ["C", 0.1667, 0.3333, 0.1872], ["C", 0.3333, 0.6667, 0.1872], ["C", 0.3333, 0.1667, 0.1872], ["C", 0.5, 0.5, 0.1872], ["C", 0.6667, 0.8333, 0.1872], ["C", 0.5, 1.0, 0.1872], ["C", 0.6667, 0.3333, 0.1872], ["C", 0.8333, 0.6667, 0.1872], ["C", 0.8333, 0.1667, 0.1872], ["Si", 1.0, 0.5, 0.2306], ["Si", 0.1667, 0.8333, 0.2306], ["Si", 0.0, 0.0, 0.2306], ["Si", 0.1667, 0.3333, 0.2306], ["Si", 0.3333, 0.6667, 0.2306], ["Si", 0.3333, 0.1667, 0.2306], ["Si", 0.5, 0.5, 0.2306], ["Si", 0.6667, 0.8333, 0.2306], ["Si", 0.5, 1.0, 0.2306], ["Si", 0.6667, 0.3333, 0.2306], ["Si", 0.8333, 0.6667, 0.2306], ["Si", 0.8333, 0.1667, 0.2306], ["C", 0.1667, 0.6667, 0.245], ["C", 0.3333, 0.0, 0.245], ["C", 0.1667, 0.1667, 0.245], ["C", 0.3333, 0.5, 0.245], ["C", 0.5, 0.8333, 0.245], ["C", 0.5, 0.3333, 0.245], ["C", 0.6667, 0.6667, 0.245], ["C", 0.8333, 0.0, 0.245], ["C", 0.6667, 0.1667, 0.245], ["C", 0.8333, 0.5, 0.245], ["C", 0.0, 0.8333, 0.245], ["C", 0.0, 0.3333, 0.245], ["H", 0.1667, 0.6667, 0.2695], ["H", 0.3333, 0.0, 0.2695], ["H", 0.1667, 0.1667, 0.2695], ["H", 0.3333, 0.5, 0.2695], ["H", 0.5, 0.8333, 0.2695], ["H", 0.5, 0.3333, 0.2695], ["H", 0.6667, 0.6667, 0.2695], ["H", 0.8333, 0.0, 0.2695], ["H", 0.6667, 0.1667, 0.2695], ["H", 0.8333, 0.5, 0.2695], ["H", 0.0, 0.8333, 0.2695], ["H", 0.0, 0.3333, 0.2695], ["Zr", 0.8913, 0.6102, 0.9288], ["O", 0.7531, 0.9156, 0.7866], ["O", 0.4706, 0.0768, 0.7681], ["Zr", 0.9604, 0.9364, 0.8709], ["Zr", 0.347, 0.3375, 0.6882], ["O", 0.7623, 0.1738, 0.8922], ["Zr", 0.7436, 0.0343, 0.9266], ["O", 0.2012, 0.1127, 0.7176], ["O", 0.6721, 0.3497, 0.9619], ["Zr", 0.1171, 0.7589, 0.8251], ["O", 0.5888, 0.6266, 0.7935], ["O", 0.6312, 0.978, 0.7243], ["O", 0.8564, 0.7032, 0.6653], ["O", 0.9905, 0.4934, 0.665], ["O", 0.0053, 0.5224, 0.9621], ["O", 0.8074, 0.9534, 0.8435], ["O", 0.1282, 0.8463, 0.7824], ["Zr", 0.5075, 0.5202, 0.7531], ["O", 0.5198, 0.8816, 0.816], ["Zr", 0.5906, 0.9875, 0.7748], ["O", 0.3099, 0.9553, 0.9084], ["O", 0.0708, 0.5679, 0.8454], ["O", 0.9626, 0.2895, 0.8344], ["O", 0.0438, 0.5041, 0.727], ["La", 0.8798, 0.7927, 0.7692], ["O", 0.324, 0.8224, 0.7256], ["O", 0.6086, 0.6408, 0.8609], ["O", 0.5317, 0.2502, 0.8983], ["O", 0.049, 0.0638, 0.7804], ["Zr", 0.1389, 0.4783, 0.9309], ["Zr", 0.1386, 0.2243, 0.7482], ["O", 0.1712, 0.3357, 0.6615], ["O", 0.5028, 0.5031, 0.9612], ["O", 0.6916, 0.5301, 0.9109], ["O", 0.7408, 0.3927, 0.8539], ["O", 0.6608, 0.8536, 0.6674], ["O", 0.4067, 0.4075, 0.9], ["Zr", 0.8876, 0.3532, 0.7597], ["Zr", 0.508, 0.3344, 0.9364], ["O", 0.735, 0.3045, 0.7289], ["Zr", 0.4561, 0.7882, 0.6986], ["O", 0.0597, 0.325, 0.7792], ["Zr", 0.9008, 0.3631, 0.8709], ["Zr", 0.3614, 0.8355, 0.9348], ["O", 0.3287, 0.6599, 0.6651], ["O", 0.976, 0.5031, 0.9063], ["O", 0.958, 0.797, 0.8378], ["Zr", 0.2299, 0.2959, 0.8707], ["O", 0.8939, 0.92, 0.7212], ["Zr", 0.0644, 0.9165, 0.6956], ["La", 0.505, 0.1388, 0.7102], ["O", 0.6521, 0.325, 0.6663], ["Zr", 0.0475, 0.3759, 0.6923], ["O", 0.5097, 0.9984, 0.9622], ["Zr", 0.1469, 0.4778, 0.8153], ["La", 0.4976, 0.0563, 0.8713], ["Zr", 0.6253, 0.7752, 0.8249], ["O", 0.9847, 0.0089, 0.6648], ["La", 0.2944, 0.1142, 0.8018], ["O", 0.3346, 0.1658, 0.9604], ["O", 0.0212, 0.0007, 0.9625], ["O", 0.0909, 0.3426, 0.8936], ["O", 0.8413, 0.1704, 0.9616], ["O", 0.4948, 0.5012, 0.6634], ["O", 0.816, 0.9212, 0.9042], ["O", 0.8389, 0.6797, 0.965], ["O", 0.1686, 0.3538, 0.9615], ["O", 0.2302, 0.3946, 0.717], ["Zr", 0.5846, 0.4312, 0.8669], ["O", 0.1804, 0.8377, 0.962], ["O", 0.7692, 0.1672, 0.787], ["O", 0.1646, 0.8577, 0.6649], ["O", 0.7136, 0.5958, 0.7432], ["O", 0.304, 0.645, 0.9095], ["O", 0.3345, 0.1705, 0.6638], ["O", 0.0892, 0.1199, 0.8403], ["O", 0.4106, 0.2743, 0.8446], ["Zr", 0.9206, 0.1064, 0.8099], ["O", 0.9489, 0.5393, 0.7801], ["O", 0.5414, 0.9038, 0.9068], ["O", 0.4933, 0.9844, 0.6677], ["O", 0.2334, 0.6681, 0.7919], ["O", 0.6626, 0.8456, 0.9601], ["O", 0.9467, 0.208, 0.7237], ["O", 0.4954, 0.3652, 0.719], ["O", 0.3295, 0.3249, 0.771], ["La", 0.5576, 0.6724, 0.9161], ["O", 0.1398, 0.0945, 0.896], ["O", 0.2851, 0.4521, 0.8387], ["Zr", 0.1467, 0.7016, 0.7521], ["Zr", 0.8093, 0.0147, 0.6978], ["O", 0.2822, 0.9415, 0.8386], ["O", 0.0138, 0.7537, 0.726], ["O", 0.4814, 0.6606, 0.7282], ["La", 0.7883, 0.5214, 0.7009], ["Zr", 0.1517, 0.9841, 0.932], ["O", 0.3192, 0.663, 0.9647], ["O", 0.8613, 0.1871, 0.6662], ["O", 0.9969, 0.8045, 0.9068]]}, "structure_after_r2scan": {"lattice_angstrom": [[9.228, 5.328, 0.0], [-9.228, 5.328, 0.0], [0.0, 0.0, 43.679]], "sites_fractional": [["Si", 0.9969, 0.498, 0.6276], ["Si", 0.1677, 0.8361, 0.6279], ["Si", 0.9962, 0.9994, 0.6275], ["Si", 0.1676, 0.3332, 0.6235], ["Si", 0.3299, 0.6627, 0.6271], ["Si", 0.3336, 0.1665, 0.6266], ["Si", 0.5028, 0.5025, 0.6253], ["Si", 0.6622, 0.8316, 0.6282], ["Si", 0.498, 0.9948, 0.63], ["Si", 0.6617, 0.3288, 0.6286], ["Si", 0.838, 0.6714, 0.6288], ["Si", 0.835, 0.1673, 0.6276], ["C", 0.1643, 0.6663, 0.6139], ["C", 0.3356, 0.0004, 0.6137], ["C", 0.1648, 0.1637, 0.6126], ["C", 0.3343, 0.5005, 0.6115], ["C", 0.497, 0.8305, 0.6135], ["C", 0.4994, 0.3332, 0.6124], ["C", 0.6702, 0.67, 0.6136], ["C", 0.83, 0.9987, 0.6136], ["C", 0.6656, 0.1635, 0.6146], ["C", 0.8305, 0.4994, 0.6144], ["C", 0.0014, 0.8357, 0.6131], ["C", 0.9992, 0.3331, 0.6123], ["Si", 0.166, 0.6667, 0.5702], ["Si", 0.3342, 0.0, 0.5702], ["Si", 0.1661, 0.1652, 0.5694], ["Si", 0.3338, 0.5005, 0.569], ["Si", 0.4995, 0.8331, 0.5702], ["Si", 0.5001, 0.333, 0.5696], ["Si", 0.6678, 0.6677, 0.57], ["Si", 0.8323, 0.9994, 0.57], ["Si", 0.6661, 0.1656, 0.5706], ["Si", 0.8325, 0.5, 0.5705], ["Si", 0.0002, 0.8337, 0.57], ["Si", 0.9992, 0.3332, 0.5693], ["C", 0.1667, 0.5, 0.5555], ["C", 0.3333, 0.8333, 0.5555], ["C", 0.1667, 1.0, 0.5555], ["C", 0.3333, 0.3333, 0.5555], ["C", 0.5, 0.6667, 0.5555], ["C", 0.5, 0.1667, 0.5555], ["C", 0.6667, 0.5, 0.5555], ["C", 0.8333, 0.8333, 0.5555], ["C", 0.6667, 1.0, 0.5555], ["C", 0.8333, 0.3333, 0.5555], ["C", 0.0, 0.6667, 0.5555], ["C", 0.0, 0.1667, 0.5555], ["Si", 0.1667, 0.5, 0.5121], ["Si", 0.3333, 0.8333, 0.5121], ["Si", 0.1667, 1.0, 0.5121], ["Si", 0.3333, 0.3333, 0.5121], ["Si", 0.5, 0.6667, 0.5121], ["Si", 0.5, 0.1667, 0.5121], ["Si", 0.6667, 0.5, 0.5121], ["Si", 0.8333, 0.8333, 0.5121], ["Si", 0.6667, 1.0, 0.5121], ["Si", 0.8333, 0.3333, 0.5121], ["Si", 0.0, 0.6667, 0.5121], ["Si", 0.0, 0.1667, 0.5121], ["C", 0.1667, 0.6667, 0.4977], ["C", 0.3333, 0.0, 0.4977], ["C", 0.1667, 0.1667, 0.4977], ["C", 0.3333, 0.5, 0.4977], ["C", 0.5, 0.8333, 0.4977], ["C", 0.5, 0.3333, 0.4977], ["C", 0.6667, 0.6667, 0.4977], ["C", 0.8333, 0.0, 0.4977], ["C", 0.6667, 0.1667, 0.4977], ["C", 0.8333, 0.5, 0.4977], ["C", 0.0, 0.8333, 0.4977], ["C", 0.0, 0.3333, 0.4977], ["Si", 0.1667, 0.6667, 0.4544], ["Si", 0.3333, 0.0, 0.4544], ["Si", 0.1667, 0.1667, 0.4544], ["Si", 0.3333, 0.5, 0.4544], ["Si", 0.5, 0.8333, 0.4544], ["Si", 0.5, 0.3333, 0.4544], ["Si", 0.6667, 0.6667, 0.4544], ["Si", 0.8333, 0.0, 0.4544], ["Si", 0.6667, 0.1667, 0.4544], ["Si", 0.8333, 0.5, 0.4544], ["Si", 0.0, 0.8333, 0.4544], ["Si", 0.0, 0.3333, 0.4544], ["C", 1.0, 0.5, 0.4402], ["C", 0.1667, 0.8333, 0.4402], ["C", 0.0, 0.0, 0.4402], ["C", 0.1667, 0.3333, 0.4402], ["C", 0.3333, 0.6667, 0.4402], ["C", 0.3333, 0.1667, 0.4402], ["C", 0.5, 0.5, 0.4402], ["C", 0.6667, 0.8333, 0.4402], ["C", 0.5, 1.0, 0.4402], ["C", 0.6667, 0.3333, 0.4402], ["C", 0.8333, 0.6667, 0.4402], ["C", 0.8333, 0.1667, 0.4402], ["Si", 1.0, 0.5, 0.3968], ["Si", 0.1667, 0.8333, 0.3968], ["Si", 0.0, 0.0, 0.3968], ["Si", 0.1667, 0.3333, 0.3968], ["Si", 0.3333, 0.6667, 0.3968], ["Si", 0.3333, 0.1667, 0.3968], ["Si", 0.5, 0.5, 0.3968], ["Si", 0.6667, 0.8333, 0.3968], ["Si", 0.5, 1.0, 0.3968], ["Si", 0.6667, 0.3333, 0.3968], ["Si", 0.8333, 0.6667, 0.3968], ["Si", 0.8333, 0.1667, 0.3968], ["C", 0.1667, 0.6667, 0.3824], ["C", 0.3333, 0.0, 0.3824], ["C", 0.1667, 0.1667, 0.3824], ["C", 0.3333, 0.5, 0.3824], ["C", 0.5, 0.8333, 0.3824], ["C", 0.5, 0.3333, 0.3824], ["C", 0.6667, 0.6667, 0.3824], ["C", 0.8333, 0.0, 0.3824], ["C", 0.6667, 0.1667, 0.3824], ["C", 0.8333, 0.5, 0.3824], ["C", 0.0, 0.8333, 0.3824], ["C", 0.0, 0.3333, 0.3824], ["H", 0.1667, 0.6667, 0.3579], ["H", 0.3333, 0.0, 0.3579], ["H", 0.1667, 0.1667, 0.3579], ["H", 0.3333, 0.5, 0.3579], ["H", 0.5, 0.8333, 0.3579], ["H", 0.5, 0.3333, 0.3579], ["H", 0.6667, 0.6667, 0.3579], ["H", 0.8333, 0.0, 0.3579], ["H", 0.6667, 0.1667, 0.3579], ["H", 0.8333, 0.5, 0.3579], ["H", 0.0, 0.8333, 0.3579], ["H", 0.0, 0.3333, 0.3579], ["Si", 0.0, 0.5023, 0.0002], ["Si", 0.1677, 0.8309, 0.0014], ["Si", 0.0007, 0.9988, 0.9999], ["Si", 0.1664, 0.3351, 0.999], ["Si", 0.3325, 0.6646, 0.0022], ["Si", 0.3301, 0.163, 0.9999], ["Si", 0.4994, 0.5004, 0.9994], ["Si", 0.6652, 0.8333, 0.9985], ["Si", 0.5023, 0.9993, 0.9997], ["Si", 0.6696, 0.3363, 0.9995], ["Si", 0.8339, 0.6687, 0.0018], ["Si", 0.8353, 0.1667, 0.9986], ["C", 0.166, 0.6655, 0.0155], ["C", 0.3346, 0.9998, 0.0141], ["C", 0.1666, 0.1677, 0.0137], ["C", 0.3338, 0.4984, 0.0146], ["C", 0.5006, 0.8332, 0.0147], ["C", 0.4991, 0.3319, 0.0132], ["C", 0.6652, 0.6672, 0.0139], ["C", 0.8333, 0.9991, 0.0134], ["C", 0.6684, 0.1681, 0.0131], ["C", 0.8336, 0.5007, 0.0148], ["C", 0.0023, 0.834, 0.0151], ["C", 0.9996, 0.3341, 0.0136], ["Si", 0.1661, 0.6663, 0.0581], ["Si", 0.3337, 0.0, 0.0576], ["Si", 0.1667, 0.1671, 0.0572], ["Si", 0.3335, 0.4993, 0.0576], ["Si", 0.5006, 0.8335, 0.0576], ["Si", 0.4996, 0.3329, 0.0572], ["Si", 0.6658, 0.6669, 0.0573], ["Si", 0.8331, 0.9996, 0.057], ["Si", 0.6671, 0.167, 0.057], ["Si", 0.8334, 0.4996, 0.0578], ["Si", 0.0006, 0.8336, 0.0579], ["Si", 0.9997, 0.3333, 0.0571], ["C", 0.1667, 0.5, 0.0719], ["C", 0.3333, 0.8333, 0.0719], ["C", 0.1667, 1.0, 0.0719], ["C", 0.3333, 0.3333, 0.0719], ["C", 0.5, 0.6667, 0.0719], ["C", 0.5, 0.1667, 0.0719], ["C", 0.6667, 0.5, 0.0719], ["C", 0.8333, 0.8333, 0.0719], ["C", 0.6667, 1.0, 0.0719], ["C", 0.8333, 0.3333, 0.0719], ["C", 0.0, 0.6667, 0.0719], ["C", 0.0, 0.1667, 0.0719], ["Si", 0.1667, 0.5, 0.1153], ["Si", 0.3333, 0.8333, 0.1153], ["Si", 0.1667, 1.0, 0.1153], ["Si", 0.3333, 0.3333, 0.1153], ["Si", 0.5, 0.6667, 0.1153], ["Si", 0.5, 0.1667, 0.1153], ["Si", 0.6667, 0.5, 0.1153], ["Si", 0.8333, 0.8333, 0.1153], ["Si", 0.6667, 1.0, 0.1153], ["Si", 0.8333, 0.3333, 0.1153], ["Si", 0.0, 0.6667, 0.1153], ["Si", 0.0, 0.1667, 0.1153], ["C", 0.1667, 0.6667, 0.1297], ["C", 0.3333, 0.0, 0.1297], ["C", 0.1667, 0.1667, 0.1297], ["C", 0.3333, 0.5, 0.1297], ["C", 0.5, 0.8333, 0.1297], ["C", 0.5, 0.3333, 0.1297], ["C", 0.6667, 0.6667, 0.1297], ["C", 0.8333, 0.0, 0.1297], ["C", 0.6667, 0.1667, 0.1297], ["C", 0.8333, 0.5, 0.1297], ["C", 0.0, 0.8333, 0.1297], ["C", 0.0, 0.3333, 0.1297], ["Si", 0.1667, 0.6667, 0.1729], ["Si", 0.3333, 0.0, 0.1729], ["Si", 0.1667, 0.1667, 0.1729], ["Si", 0.3333, 0.5, 0.1729], ["Si", 0.5, 0.8333, 0.1729], ["Si", 0.5, 0.3333, 0.1729], ["Si", 0.6667, 0.6667, 0.1729], ["Si", 0.8333, 0.0, 0.1729], ["Si", 0.6667, 0.1667, 0.1729], ["Si", 0.8333, 0.5, 0.1729], ["Si", 0.0, 0.8333, 0.1729], ["Si", 0.0, 0.3333, 0.1729], ["C", 1.0, 0.5, 0.1872], ["C", 0.1667, 0.8333, 0.1872], ["C", 0.0, 0.0, 0.1872], ["C", 0.1667, 0.3333, 0.1872], ["C", 0.3333, 0.6667, 0.1872], ["C", 0.3333, 0.1667, 0.1872], ["C", 0.5, 0.5, 0.1872], ["C", 0.6667, 0.8333, 0.1872], ["C", 0.5, 1.0, 0.1872], ["C", 0.6667, 0.3333, 0.1872], ["C", 0.8333, 0.6667, 0.1872], ["C", 0.8333, 0.1667, 0.1872], ["Si", 1.0, 0.5, 0.2306], ["Si", 0.1667, 0.8333, 0.2306], ["Si", 0.0, 0.0, 0.2306], ["Si", 0.1667, 0.3333, 0.2306], ["Si", 0.3333, 0.6667, 0.2306], ["Si", 0.3333, 0.1667, 0.2306], ["Si", 0.5, 0.5, 0.2306], ["Si", 0.6667, 0.8333, 0.2306], ["Si", 0.5, 1.0, 0.2306], ["Si", 0.6667, 0.3333, 0.2306], ["Si", 0.8333, 0.6667, 0.2306], ["Si", 0.8333, 0.1667, 0.2306], ["C", 0.1667, 0.6667, 0.245], ["C", 0.3333, 0.0, 0.245], ["C", 0.1667, 0.1667, 0.245], ["C", 0.3333, 0.5, 0.245], ["C", 0.5, 0.8333, 0.245], ["C", 0.5, 0.3333, 0.245], ["C", 0.6667, 0.6667, 0.245], ["C", 0.8333, 0.0, 0.245], ["C", 0.6667, 0.1667, 0.245], ["C", 0.8333, 0.5, 0.245], ["C", 0.0, 0.8333, 0.245], ["C", 0.0, 0.3333, 0.245], ["H", 0.1667, 0.6667, 0.2695], ["H", 0.3333, 0.0, 0.2695], ["H", 0.1667, 0.1667, 0.2695], ["H", 0.3333, 0.5, 0.2695], ["H", 0.5, 0.8333, 0.2695], ["H", 0.5, 0.3333, 0.2695], ["H", 0.6667, 0.6667, 0.2695], ["H", 0.8333, 0.0, 0.2695], ["H", 0.6667, 0.1667, 0.2695], ["H", 0.8333, 0.5, 0.2695], ["H", 0.0, 0.8333, 0.2695], ["H", 0.0, 0.3333, 0.2695], ["Zr", 0.8703, 0.5794, 0.93], ["O", 0.7367, 0.8796, 0.7866], ["O", 0.4475, 0.0397, 0.7687], ["Zr", 0.943, 0.9044, 0.8718], ["Zr", 0.3566, 0.3514, 0.6873], ["O", 0.7467, 0.1467, 0.8922], ["Zr", 0.7341, 0.0144, 0.9277], ["O", 0.1862, 0.0578, 0.7201], ["O", 0.6721, 0.3518, 0.9615], ["Zr", 0.1056, 0.7258, 0.8277], ["O", 0.572, 0.5925, 0.794], ["O", 0.6189, 0.9379, 0.7245], ["O", 0.8578, 0.689, 0.6663], ["O", 0.9888, 0.4794, 0.6651], ["O", 0.0009, 0.5133, 0.9622], ["O", 0.7913, 0.9149, 0.8433], ["O", 0.1033, 0.7961, 0.7845], ["Zr", 0.4977, 0.4795, 0.7547], ["O", 0.5059, 0.8551, 0.8163], ["Zr", 0.5664, 0.9495, 0.7741], ["O", 0.2985, 0.9412, 0.9089], ["O", 0.0545, 0.5304, 0.8456], ["O", 0.9359, 0.2491, 0.834], ["O", 0.0213, 0.468, 0.7263], ["La", 0.8651, 0.7606, 0.7692], ["O", 0.3174, 0.7713, 0.729], ["O", 0.5868, 0.6122, 0.8612], ["O", 0.5234, 0.2334, 0.9], ["O", 0.0356, 0.0245, 0.7807], ["Zr", 0.122, 0.4562, 0.93], ["Zr", 0.1259, 0.1793, 0.7468], ["O", 0.1746, 0.3353, 0.6611], ["O", 0.497, 0.4943, 0.9613], ["O", 0.6755, 0.5126, 0.9106], ["O", 0.719, 0.3585, 0.8539], ["O", 0.6542, 0.8368, 0.6666], ["O", 0.3896, 0.3822, 0.9004], ["Zr", 0.8687, 0.3023, 0.7582], ["Zr", 0.495, 0.32, 0.937], ["O", 0.7135, 0.2656, 0.7285], ["Zr", 0.4521, 0.7542, 0.6998], ["O", 0.0403, 0.2738, 0.7789], ["Zr", 0.8836, 0.3337, 0.8702], ["Zr", 0.3506, 0.8218, 0.9354], ["O", 0.3266, 0.6509, 0.6646], ["O", 0.9521, 0.4713, 0.9066], ["O", 0.9477, 0.7608, 0.8408], ["Zr", 0.2122, 0.2651, 0.8708], ["O", 0.8759, 0.8875, 0.7211], ["Zr", 0.0431, 0.8766, 0.6953], ["La", 0.4759, 0.1106, 0.7093], ["O", 0.6472, 0.3168, 0.6656], ["Zr", 0.0352, 0.3489, 0.6915], ["O", 0.5032, 0.9892, 0.9621], ["Zr", 0.119, 0.437, 0.8131], ["La", 0.4862, 0.0379, 0.8719], ["Zr", 0.6065, 0.7437, 0.8249], ["O", 0.9806, 0.9958, 0.6656], ["La", 0.2776, 0.0798, 0.803], ["O", 0.3263, 0.1544, 0.961], ["O", 0.0135, 0.9933, 0.9628], ["O", 0.0763, 0.3179, 0.8935], ["O", 0.837, 0.1608, 0.9611], ["O", 0.5039, 0.5091, 0.6628], ["O", 0.7997, 0.8954, 0.9046], ["O", 0.8386, 0.6731, 0.9649], ["O", 0.165, 0.3465, 0.9618], ["O", 0.2097, 0.3561, 0.7173], ["Zr", 0.5685, 0.405, 0.8674], ["O", 0.1788, 0.8309, 0.9632], ["O", 0.7474, 0.1268, 0.7863], ["O", 0.1682, 0.8499, 0.6652], ["O", 0.7041, 0.5474, 0.7466], ["O", 0.2847, 0.627, 0.9099], ["O", 0.3339, 0.1767, 0.6644], ["O", 0.0709, 0.0853, 0.8406], ["O", 0.3935, 0.2397, 0.8463], ["Zr", 0.9048, 0.0701, 0.8094], ["O", 0.9488, 0.4835, 0.782], ["O", 0.5291, 0.8827, 0.9078], ["O", 0.4922, 0.9776, 0.6676], ["O", 0.2282, 0.6312, 0.7917], ["O", 0.6581, 0.8357, 0.9607], ["O", 0.9336, 0.1768, 0.7235], ["O", 0.4821, 0.335, 0.7184], ["O", 0.3157, 0.283, 0.7702], ["La", 0.5421, 0.6538, 0.9163], ["O", 0.1191, 0.0679, 0.8966], ["O", 0.2564, 0.4083, 0.8368], ["Zr", 0.1308, 0.6586, 0.7537], ["Zr", 0.8001, 0.9901, 0.6972], ["O", 0.2733, 0.9101, 0.8397], ["O", 0.0024, 0.7193, 0.7266], ["O", 0.4707, 0.6044, 0.7239], ["La", 0.7853, 0.4921, 0.7013], ["Zr", 0.1348, 0.9612, 0.9328], ["O", 0.3227, 0.6584, 0.965], ["O", 0.8564, 0.1723, 0.666], ["O", 0.9833, 0.7785, 0.9086]]}, "definitions": "The barrier for holes is the channel's valence edge less the insulator's, and that for electrons is the insulator's conduction edge less the channel's. By our own rule, the glass's valence edge passes over one filled level for every 20 anions, which in oxides usually puts it 0.2 to 0.7 eV under the highest, and with nitrogen can put it further. Its conduction edge passes over up to as many empty levels that are spread over fewer than ten atoms.", "run_times": ["r²SCAN and HSE06 on the channel's crystal (8 atoms): 8 s on 16 vCPUs (Intel Xeon).", "melt, quench and vibrations of the glass with PET-MAD, 6 runs (87 atoms): 1,608 to 2,473 s each on 4 vCPUs (AMD EPYC).", "r²SCAN relaxation of the glass in the DFT code, 6 runs (87 atoms): 138 to 310 s each on 16 vCPUs (AMD EPYC, Intel Xeon).", "levels of the glass in the DFT code, once with HSE06 and twice with dielectric-dependent PBE0, 6 runs (87 atoms): 218 to 367 s each on 16 vCPUs (AMD EPYC, Intel Xeon).", "melt and quench of the insulator on the channel with PET-MAD, 10 runs (267 atoms): 582 to 2,076 s each on 16 vCPUs (AMD EPYC, Intel Xeon).", "r²SCAN relaxation of the stack in the DFT code, 10 runs (363 atoms): 183 to 547 s each on 16 vCPUs (Intel Xeon)."]}